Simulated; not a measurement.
{"formula": "Mg4Cu2In5", "space_group": "P2/m", "property": "Bader charges", "method": {"name": "r²SCAN, with Bader's analysis of the density", "program": "our DFT code", "known_error": "In our tests on over 100 crystals, our DFT code's and VASP's mean charges of an element differed by 0.01 e in the median, and by about 0.3 e at most, in perchlorates, where our DFT code's match a calculation with all the electrons."}, "notes": ["Sites are numbered by element in the order of the structure's list, and are given only where an element's atoms differ by 0.05 e or more.", "A Bader charge is not an oxidation state: in a salt it's usually smaller, and in an alloy it also counts how the atoms share the space.", "Our own script averages the atoms' charges, and gives any maximum of the density on a bond between two like atoms of a non-metal or metalloid to those atoms.", "Electrons between the atoms, as in an electride, count as an atom's unless the density has a maximum there."], "structure": {"cell": {"a": 7.489, "b": 3.289, "c": 9.226, "beta": 93.56}, "sites": [["Mg", "2m", 0.2881, 0, 0.5675], ["Mg", "2m", 0.3057, 0, 0.1491], ["Cu", "2n", 0.4268, 0.5, 0.372], ["In", "1b", 0, 0.5, 0], ["In", "2n", 0.0488, 0.5, 0.3345], ["In", "2n", 0.3527, 0.5, 0.8554]], "relaxed_in": "r²SCAN", "starting_structure": "a calculated one from the Alexandria database"}, "values": {"mean_charges_e": {"Mg": 1.54, "Cu": -1.33, "In": -0.7}, "charges_of_unlike_sites_e": {"In1": -0.66, "In2": -0.68, "In3": -0.74}, "mean_basin_volumes_Å3": {"Mg": 6.8, "Cu": 23.5, "In": 30.5}}, "ground_state": {"method": "r²SCAN", "program": "our DFT code", "energy_above_hull_meV_per_atom": 22, "magnetic_order": "none"}, "run_times": {"this_property": ["Our DFT code, r²SCAN single point with Bader charges (11 atoms, 400 k-points): 16 s on 16 vCPUs (AMD EPYC)."]}}